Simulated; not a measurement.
{"series": "cyclo[CCCHCHCHCH]* + O* → cyclo[CCCCHCHCH]* + OH*, on the clean faces of conductors", "what_changes": "the face", "about": "These values are gathered from the members' own records, and the series may have further members that aren't given here. A pair of members is compared in the methods that have both. The methods disagree on it if two put it in opposite orders, each by more than any stated margin, and it's otherwise too close to tell if one is within that margin. Signs are counted likewise. A percentage is null where the mean size is within the margin. Agreement between methods doesn't show that they're right.", "quantities": [{"quantity": "the reaction's energy, in eV", "methods_and_checks": ["Plane-wave PAW DFT. rev-vdW-DF2 made the structures and vibrations, from starts that learned potentials proposed, and r²SCAN+rVV10, optB88-vdW and RPBE are single points on those structures. optB88-vdW is close kin to rev-vdW-DF2, so their agreement shows little, and RPBE has no dispersion, so it binds large fragments too weakly. A star marks what is adsorbed. Each fragment is alone in its cell on a clean face, where a film that grows is crowded and rough. Energies are electronic, with no zero-point energy unless they say so. Against 9 binding energies of H, O and small molecules on Ru, Rh and Ir, derived from measurements, the mean absolute error was 0.33 eV (29% of the mean size) in rev-vdW-DF2, 0.49 (43%) in r²SCAN+rVV10, 0.33 (29%) in optB88-vdW and 0.29 (25%) in RPBE. In rev-vdW-DF2, all of them were too strong. RPBE's error is mostly that of NH₃ and two alkanes, which it binds too weakly or not at all. In rev-vdW-DF2, 7 differences between them of over 0.2 eV (0.61 on average) were 25% off, and 100% had the right sign. So rev-vdW-DF2 missed our pass mark (0.2 eV and 25%, with differences under 50% off and 85% right in sign). Trends between faces are barely tested. No measured case had a halogen, a precursor or a large ligand, or was on Mo or a compound."], "members": [{"member": "Ir(111)", "rev-vdW-DF2": 0.89, "r²SCAN+rVV10": 0.89, "optB88-vdW": 0.93, "RPBE": 1.01}, {"member": "Ir(211)", "rev-vdW-DF2": 0.16, "r²SCAN+rVV10": 0.18, "optB88-vdW": 0.14, "RPBE": 0.09}, {"member": "Mo(321)", "rev-vdW-DF2": 0.69, "r²SCAN+rVV10": 0.67, "optB88-vdW": 0.77, "RPBE": 0.63}, {"member": "Rh(100)", "rev-vdW-DF2": 1.15, "r²SCAN+rVV10": 1.2, "optB88-vdW": 1.16, "RPBE": 1.06}, {"member": "Rh(211)", "rev-vdW-DF2": 0.19, "r²SCAN+rVV10": 0.12, "optB88-vdW": 0.13, "RPBE": -0.07}], "agreement": {"margin": 0.05, "all methods but RPBE": {"on_each_member's_sign": {"agree": 5, "disagree": 0}, "on_each_pair's_order": {"agree": 9, "disagree": 0, "too_close_to_tell": 1}}, "all methods": {"on_each_member's_sign": {"agree": 4, "disagree": 1}, "on_each_pair's_order": {"agree": 8, "disagree": 0, "too_close_to_tell": 2}}, "r²SCAN+rVV10 against rev-vdW-DF2": {"on_each_member's_sign": {"agree": 5, "disagree": 0}, "on_each_pair's_order": {"agree": 9, "disagree": 0, "too_close_to_tell": 1}, "mean_difference": -0.004, "mean_absolute_difference_as_percent_of_the_mean_size": 5.2, "mean_absolute_difference_in_changes_between_members_as_percent_of_their_mean_size": 10.4}, "optB88-vdW against rev-vdW-DF2": {"on_each_member's_sign": {"agree": 5, "disagree": 0}, "on_each_pair's_order": {"agree": 9, "disagree": 0, "too_close_to_tell": 1}, "mean_difference": 0.01, "mean_absolute_difference_as_percent_of_the_mean_size": 6.8, "mean_absolute_difference_in_changes_between_members_as_percent_of_their_mean_size": 12.7}, "RPBE against rev-vdW-DF2": {"on_each_member's_sign": {"agree": 4, "disagree": 1}, "on_each_pair's_order": {"agree": 8, "disagree": 0, "too_close_to_tell": 2}, "mean_difference": -0.072, "mean_absolute_difference_as_percent_of_the_mean_size": 19.5, "mean_absolute_difference_in_changes_between_members_as_percent_of_their_mean_size": 29.5}}}, {"quantity": "the barrier, as the rise from the reactants to the highest of them, the top and the products, in eV", "methods_and_checks": ["Plane-wave PAW DFT. rev-vdW-DF2 made the structures and vibrations, from starts that learned potentials proposed, and r²SCAN+rVV10, optB88-vdW and RPBE are single points on those structures. optB88-vdW is close kin to rev-vdW-DF2, so their agreement shows little, and RPBE has no dispersion, so it binds large fragments too weakly. A star marks what is adsorbed. Each fragment is alone in its cell on a clean face, where a film that grows is crowded and rough. Energies are electronic, with no zero-point energy unless they say so. Against 15 barriers of small molecules on Ru, Rh, Ir and NiAl, derived from measurements (three are those of functionals that match molecular beams, one of them RPBE), the mean absolute error was 0.41 eV (46% of the mean size) in rev-vdW-DF2, 0.50 (55%) in r²SCAN+rVV10, 0.35 (39%) in optB88-vdW and 0.16 (18%) in RPBE. On average rev-vdW-DF2 put the 7 from the gas 0.56 eV (77%) too low, the 5 splittings on the surface 0.29 eV (31%) too low and the 3 recombinations 0.28 eV (22%) too high. In rev-vdW-DF2, 29 differences between them of over 0.2 eV (0.87 on average) were 58% off, and 86% had the right sign. So rev-vdW-DF2 missed our pass mark (0.2 eV and 25%, with differences under 50% off and 85% right in sign). RPBE met it. Trends between faces are barely tested. No measured case had a halogen, a precursor or a large ligand, or was on Mo or a silicide."], "members": [{"member": "Ir(111)", "rev-vdW-DF2": 1.62, "r²SCAN+rVV10": 1.69, "optB88-vdW": 1.7, "RPBE": 1.84}, {"member": "Ir(211)", "rev-vdW-DF2": 1.79, "r²SCAN+rVV10": 1.92, "optB88-vdW": 1.82, "RPBE": 1.78}, {"member": "Mo(321)", "rev-vdW-DF2": 1.64, "r²SCAN+rVV10": 1.65, "optB88-vdW": 1.72, "RPBE": 1.86}, {"member": "Rh(100)", "rev-vdW-DF2": 1.21, "r²SCAN+rVV10": 1.3, "optB88-vdW": 1.24, "RPBE": 1.21}, {"member": "Rh(211)", "rev-vdW-DF2": 1.63, "r²SCAN+rVV10": 1.66, "optB88-vdW": 1.59, "RPBE": 1.55}], "agreement": {"margin": 0.05, "all methods but RPBE": {"on_each_member's_sign": {"agree": 5, "disagree": 0}, "on_each_pair's_order": {"agree": 7, "disagree": 0, "too_close_to_tell": 3}}, "all methods": {"on_each_member's_sign": {"agree": 5, "disagree": 0}, "on_each_pair's_order": {"agree": 5, "disagree": 2, "too_close_to_tell": 3}}, "r²SCAN+rVV10 against rev-vdW-DF2": {"on_each_member's_sign": {"agree": 5, "disagree": 0}, "on_each_pair's_order": {"agree": 7, "disagree": 0, "too_close_to_tell": 3}, "mean_difference": 0.066, "mean_absolute_difference_as_percent_of_the_mean_size": 4.2, "mean_absolute_difference_in_changes_between_members_as_percent_of_their_mean_size": 25.4}, "optB88-vdW against rev-vdW-DF2": {"on_each_member's_sign": {"agree": 5, "disagree": 0}, "on_each_pair's_order": {"agree": 7, "disagree": 0, "too_close_to_tell": 3}, "mean_difference": 0.036, "mean_absolute_difference_as_percent_of_the_mean_size": 3.3, "mean_absolute_difference_in_changes_between_members_as_percent_of_their_mean_size": 24.6}, "RPBE against rev-vdW-DF2": {"on_each_member's_sign": {"agree": 5, "disagree": 0}, "on_each_pair's_order": {"agree": 5, "disagree": 2, "too_close_to_tell": 3}, "mean_difference": 0.07, "mean_absolute_difference_as_percent_of_the_mean_size": 6.7, "mean_absolute_difference_in_changes_between_members_as_percent_of_their_mean_size": 70.3}}}]}